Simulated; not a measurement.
{"formula": "La3MnAl3Ge2", "space_group": "P-62m", "property": "electric field gradients and quadrupole couplings", "method": {"name": "r²SCAN", "program": "dft", "known_error": "In our tests on 74 crystals, none a known magnet or with a U, 83 quadrupole couplings lay typically 10% from the measured ones, but small ones can be far off, and in four salts with nearly degenerate d orbitals Fe's Mössbauer splittings were mostly 1.6 to 3 times too large."}, "notes": ["The gradients are for atoms at rest. Vzz is the tensor's principal value of largest size. A coupling is the size of eQVzz/h, for the isotope's tabulated quadrupole moment Q (Stone, IAEA, INDC(NDS)-0833, 2021).", "The gradients are those of the magnetic state, whose order, uneven filling of the orbitals or slight distortion can give a site a gradient or an asymmetry that the structure's symmetry forbids. Where it makes a site's atoms differ, the largest is given. An NQR line leaves out the hyperfine field of that order, which would split it.", "The remaining notes are on the crystal's structure and ground state.", "r²SCAN can give a metal moments that are too large, or that the real one lacks, and can choose the wrong order."], "caution": "Some of these results are doubtful; see the notes after them.", "structure": {"cell": {"a": 7.303, "c": 4.442}, "sites": [["La", "3f", 0.4092, 0, 0], ["Mn", "1a", 0, 0, 0], ["Al", "3g", 0.7731, 0, 0.5], ["Ge", "2d", "1/3", "2/3", 0.5]], "relaxed_in": "r²SCAN", "starting_structure": "a calculated one from the Alexandria database"}, "values": {"sites": {"La": {"Vzz_1e21_V_per_m2": 7.69, "asymmetry": 0.32, "isotope": "139La", "quadrupole_coupling_size_MHz": 38.3, "highest_NQR_line_MHz": 8.12}, "Mn": {"Vzz_1e21_V_per_m2": -3.56, "asymmetry": 0.0, "isotope": "55Mn", "quadrupole_coupling_size_MHz": 28.4, "highest_NQR_line_MHz": 8.53}, "Al": {"Vzz_1e21_V_per_m2": -1.95, "asymmetry": 0.01, "Vzz_axis": "along c", "isotope": "27Al", "quadrupole_coupling_size_MHz": 6.92, "highest_NQR_line_MHz": 2.08}, "Ge": {"Vzz_1e21_V_per_m2": -12.4, "asymmetry": 0.0, "isotope": "73Ge", "quadrupole_coupling_size_MHz": 58.7, "highest_NQR_line_MHz": 9.79}}}, "ground_state": {"method": "r²SCAN", "program": "dft", "energy_above_hull_meV_per_atom": 35, "magnetic_order": "antiferromagnetic"}, "notes_on_the_results": {"notes": ["By Löwdin's projections, Al's p orbital along the axis of Vzz holds 0.88 electrons, and the two across it 0.68 each on average. These counts move charge from anions to cations, so they compare only between sites with like neighbours, and to about 0.03 electron. In our tests such counts followed large changes of a gradient, but not always those of about 10%.", "At La, Mn and Ge, a coarser mesh of k-points may change the gradient by up to a quarter, or by 0.04 × 10²¹ V/m² where it is small."]}, "run_times": {"this_property": ["r²SCAN single point with electric field gradients, 2 runs (18 atoms, spin-polarised): 28 s (294 k-points) and 48 s (567 k-points) on 16 vCPUs (AMD EPYC).", "r²SCAN single point (18 atoms, 294 k-points, spin-polarised): 45 s on 16 vCPUs (AMD EPYC).", "Together these used 32 vCPU-minutes."]}}